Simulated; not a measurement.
{"formula": "ZnCrP2O7", "space_group": "P-1", "property": "effective masses", "method": {"name": "r²SCAN+U without spin–orbit coupling or phonons, as the bare bands' conductivity masses, averaged over each edge's carriers at 300 K", "program": "The DFT code and BoltzTraP2 26.3.1"}, "notes": ["A carrier's mass is the harmonic mean over directions.", "The distance to the next band is the least at one k-point, among the states within 0.1 eV of the edge.", "A density-of-states mass is that of one band with both spins which would hold as many carriers.", "The moments are held in their order, which a real crystal may have lost at 300 K. Another order, even of nearly the same energy, can halve or double a heavy mass.", "Values are capped at 50 mₑ. A heavier mass is only rough, and the interpolation's noise can make it far too light.", "These masses can depend strongly on the U, and with the same U two codes differed by a quarter in one of our tests. Real carriers in such a crystal may hop as small polarons, which are left out.", "Coordinates of k are in the reciprocal axes of the conventional cell.", "The remaining notes are on the crystal's structure and ground state.", "In our tests on oxides, the gap in r²SCAN with a U missed measured ones by 0.5 eV on average, and was about as often too wide as too narrow.", "r²SCAN+U can choose the wrong magnetic order, or give one to a crystal that really has none."], "caution": "Some of these results are doubtful; see the notes after them.", "values": {"electron_mass_mₑ": 3.1, "electron_masses_by_direction_mₑ": {"along b": 1.1, "at 22° from [101]": "over 50", "at 8° from [10−1]": "over 50"}, "electron_density_of_states_mass_mₑ": 5.8, "effective_density_of_conduction_states_at_300_K_per_cm3": 3.5e+20, "conduction_bottom_at": "zone-boundary point k = (0.5, 0, −0.5)", "distance_to_the_next_conduction_band_of_its_spin_eV": 0.24, "distance_to_the_conduction_bottom_of_the_other_spin_eV": 0.57, "hole_mass_mₑ": 15, "hole_masses_by_direction_mₑ": {"along c": 5.9, "at 12° from a": "over 50", "at 12° from the normal to the ac plane": "over 50"}, "hole_density_of_states_mass_mₑ": 12, "effective_density_of_valence_states_at_300_K_per_cm3": 1.1e+21, "valence_top_at": "zone-boundary point k = (0.5, 0, −0.5)", "distance_to_the_next_valence_band_of_its_spin_eV": 0.0, "distance_to_the_valence_top_of_the_other_spin_eV": 2.34}, "structure": {"cell": {"a": 5.427, "b": 6.427, "c": 7.469, "alpha": 80.75, "beta": 87.35, "gamma": 71.97}, "sites": [["Zn", "2i", 0.1729, 0.3446, 0.3558], ["Cr", "2i", 0.2185, 0.8413, 0.824], ["P", "2i", 0.2787, 0.8002, 0.3826], ["P", "2i", 0.3146, 0.3144, 0.9078], ["O", "2i", 0.1068, 0.6512, 0.4296], ["O", "2i", 0.1177, 0.0426, 0.3236], ["O", "2i", 0.1429, 0.5457, 0.8278], ["O", "2i", 0.1967, 0.136, 0.8911], ["O", "2i", 0.4044, 0.3086, 0.1004], ["O", "2i", 0.4197, 0.7226, 0.2022], ["O", "2i", 0.4706, 0.7779, 0.5294]], "relaxed_in": "r²SCAN+U (U = 1 eV on Cr)", "starting_structure": "a calculated one from the Materials Project"}, "ground_state": {"method": "r²SCAN+U", "program": "dft", "energy_above_hull_meV_per_atom": 28, "magnetic_order": "ferromagnetic", "kind_of_order_is_decided_in_this_method": false}, "notes_on_the_results": {"notes": ["Electrons, whose edge lies at the zone-boundary point k = (0.5, 0, −0.5): 1.07 mₑ along b, 51 at 22° from [101] and 200 at 8° from [10−1], with a harmonic mean of 3.13. Their density-of-states mass, that of one band with both spins which would hold as many carriers as all their valleys do, is 5.80 mₑ. At the edge's own wavevector, the next band of its spin lies 0.33 eV higher. Among the states within 0.1 eV of the edge, that vertical distance falls to about 0.24 eV. The other spin's edge lies about 0.57 eV higher.", "Holes, whose edge lies at the zone-boundary point k = (0.5, 0, −0.5): 5.90 mₑ along c, 56 at 12° from a and 98 at 12° from the normal to the ac plane, with a harmonic mean of 15.2. Their density-of-states mass, that of one band with both spins which would hold as many carriers as all their valleys do, is 12.3 mₑ. At the edge's own wavevector, the next band of its spin lies 0.07 eV lower. Among the states within 0.1 eV of the edge, that vertical distance falls to zero. The other spin's edge lies about 2.34 eV lower.", "The gap of these bands, 2.46 eV, is well under HSE06's, 4.28, but HSE06 can overstate the gaps of such compounds, so either may be the nearer.", "The remaining notes are on the crystal's structure and ground state.", "The magnetic order is undecided, since the lowest states are too close to rank with confidence.", "The gap depends on the order: in r²SCAN+U and on the same k-points, another state, with opposed spins and no net moment, has a gap that is 0.20 eV wider."], "on_the_method": {"known_error": "We have no test on magnets or on bands as narrow as its electrons' and holes', whose masses depend strongly on the functional and the U, and whose real carriers often hop as small polarons."}}, "run_times": {"this_property": ["r²SCAN+U single point with band energies, 6 runs (22 atoms, 160 k-points, spin-polarised): from 24 s (bands at 1 k-point) to 91 s (bands at 320 k-points) on 16 vCPUs (AMD EPYC), summing to 5.6 min.", "BoltzTraP2, band interpolation and Boltzmann transport (22 atoms, 5 bands, 660 irreducible k-points): 14 s on 4 vCPUs (Intel Xeon).", "Together these used 91 vCPU-minutes."]}}